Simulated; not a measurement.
{"formula": "Y3Fe6Al2", "space_group": "Im-3m", "property": "electric field gradients and quadrupole couplings", "method": {"name": "r²SCAN", "program": "dft", "known_error": "In our tests on 74 crystals, none a known magnet or with a U, 83 quadrupole couplings lay typically 10% from the measured ones, but small ones can be far off, and in four salts with nearly degenerate d orbitals Fe's Mössbauer splittings were mostly 1.6 to 3 times too large."}, "notes": ["The gradients are for atoms at rest. Vzz is the tensor's principal value of largest size. A coupling is the size of eQVzz/h, for the isotope's tabulated quadrupole moment Q (Stone, IAEA, INDC(NDS)-0833, 2021).", "The gradients are those of the magnetic state, whose order, uneven filling of the orbitals or slight distortion can give a site a gradient or an asymmetry that the structure's symmetry forbids. Where it makes a site's atoms differ, the largest is given. An NQR line leaves out the hyperfine field of that order, which would split it.", "The remaining notes are on the crystal's structure and ground state.", "r²SCAN puts the magnetic metals Cr, Fe and Co too low in energy beside many of their compounds, so one that has been made can seem unstable, most of all where that element is among its competing phases.", "r²SCAN can give a metal moments that are too large, or that the real one lacks, and can choose the wrong order."], "caution": "Some of these results are doubtful; see the notes after them.", "values": {"sites": {"Y": {"Vzz_1e21_V_per_m2": 6.31, "asymmetry": 0.0}, "Fe": {"Vzz_1e21_V_per_m2": -4.81, "asymmetry": 0.07}, "Al": {"Vzz_1e21_V_per_m2": 1.33, "asymmetry": 0.0, "Vzz_axis": "along ⟨111⟩", "isotope": "27Al", "quadrupole_coupling_size_MHz": 4.73, "highest_NQR_line_MHz": 1.42}}}, "structure": {"cell": {"a": 9.072}, "sites": [["Y", "12e", 0.2767, 0, 0], ["Fe", "24h", 0, 0.3406, 0.3406], ["Al", "8c", 0.25, 0.25, 0.25]], "relaxed_in": "r²SCAN", "starting_structure": "a guess, made by putting other elements into another crystal's structure, and relaxing or resizing it with learned potentials"}, "ground_state": {"method": "r²SCAN", "program": "dft", "energy_above_hull_meV_per_atom": 78, "magnetic_order": "ferromagnetic"}, "notes_on_the_results": {"notes": ["Among the atoms of Al, Vzz lies along 4 different directions.", "By Löwdin's projections, Al's p orbital along the axis of Vzz holds 0.94 electrons, and the two across it 0.92 each on average. These counts move charge from anions to cations, so they compare only between sites with like neighbours, and to about 0.03 electron. In our tests an imbalance of under 0.2 electron followed the gradient poorly.", "At Y and Fe, a coarser mesh of k-points may change the gradient by up to a quarter, or by 0.04 × 10²¹ V/m² where it is small."]}, "run_times": {"this_property": ["r²SCAN single point with electric field gradients, 2 runs (22 atoms, spin-polarised): 36 s (7×7×7 k-mesh) and 60 s (8×8×8 k-mesh) on 16 vCPUs (Intel Xeon).", "r²SCAN single point (22 atoms, 7×7×7 k-mesh, spin-polarised): 41 s on 16 vCPUs (Intel Xeon).", "Together these used 37 vCPU-minutes."]}}